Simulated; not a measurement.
{"formula": "K2AsS3", "space_group": "C2/m", "property": "refractive index and optical absorption", "method": {"name": "r²SCAN+rVV10 by independent particles, moved to HSE06's gap, without excitons, local fields, phonons or spin–orbit coupling", "program": "dft", "known_error": "In our tests on 54 crystals with direct gaps over 1.2 eV, it missed the refractive index measured below the gap by 3% on average, while Abbe numbers were about a quarter too high, and absorption near the edge was often only half the measured."}, "notes": ["The onsets share the error of HSE06's gap. In our tests on 150 semiconductors to which it gave 1 to 4 eV, HSE06 missed the measured gap by 0.3 eV on average, and was up to about 1 eV too narrow in ionic ones.", "Coordinates of k are in the reciprocal axes of the conventional cell.", "The remaining notes are on the crystal's structure and ground state.", "The gap in r²SCAN+rVV10 is typically 20 to 30% too narrow, by our tests."], "values": {"refractive_index_at_long_wavelengths": 1.99, "electronic_permittivity": 3.97, "refractive_index_at_589_nm": 2.1, "refractive_index_at_589_nm_by_polarisation": {"along a": 2.07, "along b": 2.11, "perpendicular to the ab plane": 2.12}, "birefringence_at_long_wavelengths": 0.051, "birefringence_at_589_nm": 0.047, "abbe_number": 10, "onset_of_direct_absorption_at_1_per_μm_eV": 3.1, "onset_above_band_gap_eV": 0.07, "onset_of_direct_absorption_at_10_per_μm_eV": 3.25, "direct_absorption_at_589_nm_per_μm": 0, "efficiency_of_an_ideal_solar_cell_0.5_μm_thick_by_direct_absorption_percent": 3.2}, "structure": {"cell": {"a": 7.521, "b": 12.078, "c": 8.29, "beta": 106.99}, "sites": [["K", "4g", 0, 0.1571, 0], ["K", "4h", 0, 0.3054, 0.5], ["As", "4i", 0.443, 0, 0.8408], ["S", "4i", 0.3127, 0, 0.2452], ["S", "8j", 0.2198, 0.3516, 0.2284]], "relaxed_in": "r²SCAN+rVV10", "starting_structure": "a calculated one, made by putting other elements into a structure from the Materials Project or the Crystallography Open Database and relaxing it with the learned potential PET-OMat"}, "ground_state": {"method": "r²SCAN+rVV10", "program": "dft", "energy_above_hull_meV_per_atom": 33, "magnetic_order": "none"}, "notes_on_the_results": {"notes": ["Every transition is moved up by 0.66 eV, which makes the least direct gap 3.10 eV, as in HSE06. The band gap in HSE06 is 3.03 eV, and without phonons nothing is absorbed between the two.", "The transition across r²SCAN+rVV10's least direct gap, at the zone-boundary point k = (0, 0, 0.5), is allowed: its Kane energy 2|p|²/m is 1.22 eV, as a mean over polarisations.", "Some polarisation reaches 1 per μm at 3.10 eV, and at 3.39 eV all of them do, a spread of 0.28 eV. The first polarisation lies nearly perpendicular to the ab plane and the last along a, 83° apart.", "Up to 10 eV, the mean ε₂, smoothed by 0.1 eV, has 7 peaks, of which the lowest in energy and the most prominent are 3.5 at 3.4 eV, 5.3 at 5.5 eV, 7.0 at 6.8 eV and 6.5 at 8.3 eV.", "Sunlight (AM1.5G) offers 1.7 mA/cm² above the band gap of 3.03 eV, of which a film 500 nm thick on a mirror, with no reflection at its front, absorbs 1.3 by direct transitions. With only the radiative loss of a perfect absorber with that gap, a film's efficiency would be 3.2%."]}, "run_times": {"this_property": ["HSE06 single point with band energies (12 atoms, 24 k-points, bands at 4 k-points): 29 s on 16 vCPUs (Intel Xeon).", "r²SCAN+rVV10 single point with independent-particle optics (12 atoms, 48 k-points, 115 bands, k·p interpolation between the k-points): 56 s on 4 vCPUs (Intel Xeon).", "r²SCAN+rVV10 single point with independent-particle optics (12 atoms, 48 k-points, 1 k-point for the optics, 23 empty bands): 30 s on 4 vCPUs (Intel Xeon).", "Together these used 13 vCPU-minutes."]}}